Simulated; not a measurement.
{"formula": "La2PdPt", "space_group": "R-3m", "property": "electric field gradients and quadrupole couplings", "method": {"name": "r²SCAN", "program": "our DFT code", "known_error": "These runs use's own PAW data, which differ from the ground state's."}, "notes": ["The gradients are for atoms at rest. Vzz is the tensor's principal value of largest size. A coupling is the size of eQVzz/h, for the isotope's tabulated quadrupole moment Q (Stone, IAEA, INDC(NDS)-0833, 2021).", "Spin–orbit coupling is left out, which can move the gradients at and beside Pt. In our tests it moved some heavy elements' by next to nothing, and Bi's in Bi₂Se₃ by over half.", "We haven't compared a gradient at Pt with measurement, so the known error doesn't cover it."], "caution": "Some of these results are doubtful; see the notes after them.", "structure": {"cell": {"a": 4.256, "c": 20.828}, "sites": [["La", "6c", 0, 0, 0.2482], ["Pd", "3a", 0, 0, 0], ["Pt", "3b", 0, 0, 0.5]], "relaxed_in": "r²SCAN", "starting_structure": "a calculated one from the Alexandria database"}, "values": {"sites": {"La": {"Vzz_1e21_V_per_m2": 0.07, "asymmetry": 0.0, "isotope": "139La", "quadrupole_coupling_size_MHz": 0.342, "highest_NQR_line_MHz": 0.073}, "Pd": {"Vzz_1e21_V_per_m2": -0.65, "asymmetry": 0.0, "isotope": "105Pd", "quadrupole_coupling_size_MHz": 10.4, "highest_NQR_line_MHz": 3.13}, "Pt": {"Vzz_1e21_V_per_m2": 1.69, "asymmetry": 0.0, "Vzz_axis": "along c"}}}, "ground_state": {"method": "r²SCAN", "program": "our DFT code", "energy_above_hull_meV_per_atom": 51, "magnetic_order": "none"}, "notes_on_the_results": {"notes": ["By Löwdin's projections in our DFT code, Pt's d orbitals hold 9.03 electrons, and dxy + dx²−y² − (dxz + dyz)/2 − dz² is −0.01, with z along the axis of Vzz. These counts move charge from anions to cations, so they compare only between sites with like neighbours, and to about 0.03 electron. A positive imbalance makes Vzz more positive, but uneven p orbitals, which aren't counted, often outweigh it.", "The gradient at Pd and Pt is what is left of large parts that cancel. In our repeats of gradients over 0.3 × 10²¹ V/m² that passed our other checks, our DFT code's and VASP's sizes differed by over a quarter at 3 of 36 sites of Pd.", "At La and Pd, a coarser mesh of k-points may change the gradient by up to a quarter, or by 0.04 × 10²¹ V/m² where it is small.", "The remaining notes are on the crystal's structure and ground state.", "The crystal lies 51 meV per atom above another structure of this formula, one from Alexandria in space group P2_1/m."]}, "run_times": {"this_property": ["Our DFT code, r²SCAN single point with electric field gradients (4 atoms, 8,788 k-points): 1.8 min on 4 vCPUs (Intel Xeon).", "Our DFT code, r²SCAN single point with electric field gradients on a coarser k-mesh as a check (4 atoms, 4,000 k-points): 1.8 min on 4 vCPUs (Intel Xeon).", "Our DFT code, r²SCAN single point (4 atoms, 2,048 k-points): 32 s on 4 vCPUs (Intel Xeon).", "Together these used 17 vCPU-minutes."]}}